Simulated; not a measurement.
{"formula": "Rb2VSe2S", "space_group": "C2/m", "property": "magnetic ground state among collinear orders", "method": {"name": "r²SCAN+rVV10", "program": "dft", "known_error": "On insulators without a U in our tests, it told rightly whether a magnet has a net moment or is an antiferromagnet in 124 of 135, missed measured ordered moments by 0.4 μB on average, and gave an order to 9 of 22 that really have none. Its competing phases and elements may have used any of our builds. Put on one zero, their energies agreed within 0.13 meV per atom in nine of ten, but about one magnetic run in fifty ended in another state."}, "caution": "Some of these results are doubtful; see the notes after them.", "values": {"magnetic_order": "none", "kind_of_order_is_decided_in_this_method": true, "net_moment_μB_per_formula_unit": 0.0}, "structure": {"cell": {"a": 13.627, "b": 7.042, "c": 9.842, "beta": 126.21}, "sites": [["Rb", "4i", 0.0835, 0, 0.3521], ["Rb", "4i", 0.2879, 0, 0.1796], ["V", "4i", 0.3971, 0, 0.839], ["Se", "4i", 0.2057, 0, 0.7723], ["Se", "4i", 0.3974, 0, 0.6082], ["S", "4g", 0, 0.2498, 0]], "relaxed_in": "r²SCAN+rVV10", "starting_structure": "a calculated one from the Open Quantum Materials Database"}, "ground_state": {"method": "r²SCAN+rVV10", "program": "dft", "energy_above_hull_meV_per_atom": 5}, "notes_on_the_results": {"notes": ["No lower state came from starting with parallel or opposed spins. The first, coarse run had moments, which died in the relaxation.", "At its size, the gap in r²SCAN+rVV10 is typically 20 to 40% too narrow, by our tests, and can be under half the real one."]}}